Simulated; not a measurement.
{"formula": "NaBH4", "space_group": "P4_2/nmc", "property": "point defect", "of": {"defect": "H vacancy"}, "method": {"name": "DD-RSH-CAM supercell at one k-point, with the atoms held where r²SCAN left them after a search in PBEsol, and corrected for its size", "program": "VASP 6.6.1, with our DFT code for the band gap and the permittivities, and pydefect 0.10.1 for the correction", "known_error": "Seven anion vacancies' levels were 0.2 eV from measured ones on average."}, "notes": ["Charges from +1 to −1 were calculated, in a supercell of 96 atoms whose images lie 10.4 Å apart. There, at one mean-value k-point, away from Γ, VASP relaxed six defect structures with PBEsol, and then, with r²SCAN, the best at each charge that the defect held. A relaxation stops, often at its first step in the second functional, once it is predicted to gain under 4 meV more in the first or 8 meV in the second, and that gain is counted. One that runs out of steps may have up to 50 meV left. The size correction (after Kumagai and Oba) uses a static permittivity of 4.9 to 7.6 by axis.", "Only the nearest neighbours are listed, so longer bonds may be left out.", "The remaining notes are on the crystal's structure and ground state.", "The gap in r²SCAN is typically 20 to 30% too narrow, by our tests."], "structure": {"origin_choice": 2, "cell": {"a": 4.294, "c": 5.802}, "sites": [["Na", "2a", 0.75, 0.25, 0.75], ["B", "2b", 0.75, 0.25, 0.25], ["H", "8g", 0.25, 0.5175, 0.6295]], "relaxed_in": "r²SCAN", "starting_structure": "a calculated one from the Materials Project"}, "values": {"host_band_gap_eV": 9.95, "stable_charges": [1, 0, -1], "transition_levels": [{"charges": "+1/0", "above_valence_band_eV": 5.72, "below_conduction_band_eV": 4.23}, {"charges": "0/-1", "above_valence_band_eV": 6.9, "below_conduction_band_eV": 3.04}]}, "ground_state": {"method": "r²SCAN", "program": "our DFT code", "energy_above_hull_meV_per_atom": 0, "magnetic_order": "none"}, "notes_on_the_results": {"notes": ["VASP then ran DD-RSH-CAM on three of the defect's structures and on the perfect cell, with the atoms held. Those are the states that were stable in r²SCAN or might become so, and the hybrid hasn't tested any other charge. The valence-band top is the perfect cell's highest level, moved by r²SCAN's step from its k-point to the true top, and the gap of 9.9 eV is DD-RSH-CAM's by our DFT code. DD-RSH-CAM's share of exact exchange falls from 100% at short range to 40% at long range, which is the inverse of the crystal's electronic permittivity, and is half way between at 0.4 Å.", "As the Fermi level rises through the gap, the defect's charge goes from +1 to 0, then −1. (+1/0) lies 5.72 eV above the valence-band top and 4.23 eV below the conduction-band bottom. (0/−1) lies 6.90 eV above the valence-band top and 3.04 eV below the conduction-band bottom.", "Counting from the valence-band top, the study from r²SCAN's energies, in HSE06's gap of 7.6 eV, has (+1/0) at 4.01 eV; (0/−1) at 5.44 eV. That puts (+1/0) 3.60 eV and (0/−1) 2.17 eV below HSE06's conduction-band bottom.", "At a charge of +1, one B atom nearby moves 1.2 Å away from the site, and then has 4 H at 1.20 to 1.33 Å, while one other B atom moves 0.8 Å towards the site. At a charge of 0, with one unpaired electron and 79% of the atoms' spin on one B, its nearest B (at first 1.22 Å away) moves about 0.1 Å outwards. At a charge of −1, its nearest B (at first 1.22 Å away) moves about 0.05 Å outwards."]}, "run_times": {"this_property": ["Our DFT code, r²SCAN DFPT permittivity and Born charges with their ground state (12 atoms, 96 k-points, further k-points of its own for the field's response): 9 s on 4 vCPUs (Intel Xeon).", "Our DFT code, RPA@r²SCAN dielectric matrix at one q-point with its ground state (12 atoms, 4 k-points, 960 empty bands, 150 eV screening cutoff): 8 s on 16 vCPUs (AMD EPYC).", "Our DFT code, DD-RSH-CAM single point (12 atoms, 54 k-points): 9 s on 16 vCPUs (AMD EPYC).", "Our DFT code, DD-RSH-CAM's screened stand-in single point with band energies (12 atoms, 54 k-points, bands at 4 k-points): 15 s on 16 vCPUs (AMD EPYC).", "Our DFT code, r²SCAN single point, 2 runs (12 atoms): 5 s (96 k-points) and 5 s (360 k-points) on 4 vCPUs (Intel Xeon).", "Our DFT code, HSE06 single point with band energies (12 atoms, 54 k-points, bands at 4 k-points): 10 s on 16 vCPUs (AMD EPYC).", "Our DFT code, r²SCAN single point with band energies (12 atoms, 245 k-points, bands at 4 k-points): 4 s on 4 vCPUs (AMD EPYC).", "Our DFT code, r²SCAN DFPT Γ-point phonons, permittivity and Born charges with their ground state (12 atoms, 96 k-points, further k-points of its own for the field's response): 17 s on 4 vCPUs (Intel Xeon Platinum 8488C).", "pydefect, finite-size charge corrections, 7 runs: 2 to 3 s each on 4 vCPUs (AMD EPYC), summing to 16 s.", "Its runs, timed or not, include those on the perfect crystal, and the semilocal search for the defect's structures."]}}